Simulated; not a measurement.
{"formula": "Rb3AuH4", "space_group": "Pmmn", "property": "relaxed structure and formation energy", "method": {"name": "r²SCAN", "program": "dft", "known_error": "On compounds other than oxides and halides in our tests, it missed measured formation enthalpies by 0.06 eV per atom and volumes by 1.6% on average. Its competing phases and elements may have used any of our builds. Put on one zero, their energies agreed within 0.13 meV per atom in nine of ten, but about one magnetic run in fifty ended in another state."}, "notes": ["The values with spin–orbit coupling rest on a further run, with no atom moved. All the others leave it out.", "The hull is built from a list of measured and predicted phases of these elements, in the same method. Most of those were relaxed by a learned potential and then loosely by DFT, which in a few left the potential's cell as it was.", "In our tests the cohesive energies of 22 transition metals missed by 0.4 eV per atom on average, and a compound carries its elements' errors in proportion.", "The formation energy leaves out zero-point energy, which matters with so much hydrogen.", "A label such as Rb1 counts that element's sites, in the structure's order.", "The formation energy is relative to bcc Rb, fcc Au and H₂ molecules.", "Our list of phases has no other structure of this formula, so none was compared.", "The gap in r²SCAN is typically 20 to 30% too narrow, by our tests."], "values": {"formation_energy_eV_per_atom": -0.249, "energy_above_hull_meV_per_atom": 34, "cohesive_energy_eV_per_atom": 2.13, "band_gap_eV": 2.33, "gap_is_direct": false, "least_direct_gap_eV": 2.38, "density_g_per_cm3": 4.51, "volume_Å3_per_atom": 21.03, "magnetic_order": "none", "formation_energy_with_spin_orbit_eV_per_atom": -0.256, "band_gap_with_spin_orbit_eV": 2.29, "least_direct_gap_with_spin_orbit_eV": 2.35, "dimensions_of_bonding": 3, "is_polar": false, "nearest_neighbours_Å": {"Au–H": 1.7, "Rb–H": 2.89}, "neighbours": {"Rb1": "4 H (2 at 2.89 and 2 at 3.00 Å) [RbH₄, all to one side, with angles of 66, 88 and 174°]", "Rb2": "8 H at 2.94 to 3.31 Å", "Au": "4 H (2 at 1.70 and 2 at 1.88 Å) [AuH₄, with angles of 94, 102 and 144°]", "H1": "1 Au at 1.70 Å and 5 Rb at 2.89 to 3.31 Å", "H2": "1 Au at 1.88 Å and 5 Rb (2 at 2.94 and 3 at 3.00 Å)"}, "shortest_distances_of_other_pairs_Å": {"Rb–Au": 3.53, "Rb–Rb": 3.59}, "lowest_mixture_of_other_formulas": [{"formula": "RbH", "space_group": "Fm-3m", "share_of_atoms": 0.5, "formation_energy_eV_per_atom": -0.257, "structure_is_from": "the Materials Project"}, {"formula": "RbAuH2", "space_group": "I4/mcm", "share_of_atoms": 0.5, "formation_energy_eV_per_atom": -0.31, "structure_is_from": "our own calculations"}], "energy_above_that_mixture_meV_per_atom": 34}, "structure": {"origin_choice": 2, "cell": {"a": 6.034, "b": 9.015, "c": 6.187}, "sites": [["Rb", "2a", 0.25, 0.25, 0.1383], ["Rb", "4e", 0.25, -0.0012, 0.6884], ["Au", "2b", 0.25, 0.75, 0.2476], ["H", "4e", 0.25, 0.5706, 0.1623], ["H", "4f", 0.5221, 0.25, 0.5443]], "relaxed_in": "r²SCAN", "before_relaxation": {"source": "a calculated one from the Alexandria database", "space_group": "Pmmn", "origin_choice": 2, "cell": {"a": 6.017, "b": 9.03, "c": 6.269}, "sites": [["Rb", "2a", 0.25, 0.25, 0.1443], ["Rb", "4e", 0.25, 0.0011, 0.6906], ["Au", "2b", 0.25, 0.75, 0.2559], ["H", "4e", 0.25, 0.5719, 0.1514], ["H", "4f", 0.5221, 0.25, 0.5402]]}}, "notes_on_the_results": {"notes": ["DFT reaches this structure both by itself and after a learned potential has taken the relaxation's first steps. No distortion of lower symmetry was looked for, except any that an order of spins or orbitals brings, so the crystal may be unstable against one.", "No moments survive from a start with parallel spins.", "The band gap is indirect, from Γ to a point near k = (0, 0, 0.2). At their nearest, the two edges' k-points lie 0.20 Å⁻¹ apart. The least direct gap lies at a point near k = (0, 0, 0.18). Here k is in the reciprocal axes of the conventional cell."]}, "run_times": {"relaxation_and_ground_state": ["The learned potential PET-MAD, first guess at the structure, which DFT may not use (16 atoms): 9 s on 4 vCPUs (AMD EPYC).", "r²SCAN single point, 4 runs (16 atoms): from 5 s (24 k-points) to 16 s (36 k-points, spin-polarised) on 4 vCPUs, summing to 40 s.", "r²SCAN relaxation (16 atoms, 36 k-points, 6 steps): 5 s on 16 vCPUs (AMD EPYC).", "r²SCAN relaxation (16 atoms, 24 k-points, 4 steps): 3 s on one H100 GPU.", "r²SCAN single point with band energies (16 atoms, 36 k-points, bands at 67 k-points): 6 s on 16 vCPUs (AMD EPYC).", "r²SCAN single point with band energies (16 atoms, 36 k-points, bands at 12 k-points): 15 s on 4 vCPUs (Intel Xeon Platinum 8375C).", "r²SCAN+SOC single point with band energies (16 atoms, 24 k-points, bands at 15 k-points): 81 s on 4 vCPUs (AMD EPYC 7R43).", "Together these used 13 vCPU-minutes and 3 s of an H100."]}}